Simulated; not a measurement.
{"formula": "TiVZn6", "space_group": "P4/mmm", "property": "relaxed structure and formation energy", "method": {"name": "r²SCAN", "program": "dft", "known_error": "On magnetic metals in our tests, it missed measured formation enthalpies by 0.08 eV per atom and volumes by 2% on average. Its competing phases and elements may have used any of our builds. Put on one zero, their energies agreed within 0.13 meV per atom in nine of ten, but about one magnetic run in fifty ended in another state."}, "notes": ["A learned potential took the relaxation's first steps, and DFT finished it. No distortion of lower symmetry was looked for, except any that an order of spins or orbitals brings, so the crystal may be unstable against one.", "The hull is built from a list of measured and predicted phases of these elements, in the same method. Most of those were relaxed by a learned potential and then loosely by DFT, which in a few left the potential's cell as it was.", "In our tests the cohesive energies of 22 transition metals missed by 0.4 eV per atom on average, and a compound carries its elements' errors in proportion.", "The states at the Fermi level are averaged over about 0.1 eV.", "A label such as Zn1 counts that element's sites, in the structure's order.", "The formation energy is relative to ω-Ti (lower in r²SCAN than its usual form), bcc V and hcp Zn.", "Our list of phases has no other structure of this formula, so none was compared.", "r²SCAN can give a metal moments that are too large, or that the real one lacks, and can choose the wrong order."], "caution": "Some of these results are doubtful; see the notes after them.", "values": {"formation_energy_eV_per_atom": -0.166, "energy_above_hull_meV_per_atom": 0, "cohesive_energy_eV_per_atom": 2.44, "band_gap_eV": 0.0, "states_at_fermi_level_per_eV_per_atom": 0.44, "unenhanced_sommerfeld_coefficient_mJ_per_K2_per_mol_of_atoms": 1.03, "density_g_per_cm3": 7.15, "volume_Å3_per_atom": 14.26, "magnetic_order": "antiferromagnetic", "kind_of_order_is_decided_in_this_method": true, "net_moment_μB_per_formula_unit": 0.0, "dimensions_of_bonding": 3, "is_polar": false, "nearest_neighbours_Å": {"V–Zn": 2.71, "Zn–Zn": 2.71, "Ti–Zn": 2.73}, "neighbours": {"Ti": "12 Zn at 2.73 Å [cuboctahedron]", "V": "12 Zn (8 at 2.71 and 4 at 2.73 Å) [cuboctahedron]", "Zn1": "4 Ti at 2.73 Å and 8 Zn at 2.73 Å [cuboctahedron]", "Zn2": "8 Zn at 2.71 Å and 4 V at 2.73 Å [cuboctahedron]", "Zn3": "2 V at 2.71 Å, 8 Zn (2 at 2.71 and 6 at 2.73 Å) and 2 Ti at 2.73 Å [cuboctahedron]"}, "shortest_distances_of_other_pairs_Å": {"Ti–V": 3.84, "Ti–Ti": 3.86, "V–V": 3.86}, "lowest_mixture_of_other_formulas": [{"formula": "VZn3", "space_group": "Pm-3m", "share_of_atoms": 0.5, "formation_energy_eV_per_atom": -0.106, "structure_is_from": "the Materials Project"}, {"formula": "TiZn2", "space_group": "P6_3/mmc", "share_of_atoms": 0.31, "formation_energy_eV_per_atom": -0.29, "structure_is_from": "the Materials Project"}, {"formula": "Ti5Zn39", "space_group": "C2/m", "share_of_atoms": 0.19, "formation_energy_eV_per_atom": -0.119, "structure_is_by_analogy": true}], "energy_above_that_mixture_meV_per_atom": 0}, "structure": {"cell": {"a": 3.855, "c": 7.673}, "sites": [["Ti", "1a", 0, 0, 0], ["V", "1b", 0, 0, 0.5], ["Zn", "1c", 0.5, 0.5, 0], ["Zn", "1d", 0.5, 0.5, 0.5], ["Zn", "4i", 0, 0.5, 0.2526]], "relaxed_in": "r²SCAN", "before_relaxation": {"source": "a calculated one from the Alexandria database", "space_group": "P4/mmm", "cell": {"a": 3.874, "c": 7.742}, "sites": [["Ti", "1a", 0, 0, 0], ["V", "1b", 0, 0, 0.5], ["Zn", "1c", 0.5, 0.5, 0], ["Zn", "1d", 0.5, 0.5, 0.5], ["Zn", "4i", 0, 0.5, 0.2558]]}}, "notes_on_the_results": {"notes": ["The relaxed crystal is itself among the listed phases, one from Alexandria.", "In its magnetic order, a distortion strains the crystal by up to 1.0%, which is averaged out in the structure that is given."]}, "run_times": {"relaxation_and_ground_state": ["The learned potential PET-OMat, first guess at the structure, which DFT may not use (8 atoms): 7 s on 4 vCPUs (Intel Xeon).", "r²SCAN single point, 2 runs (8 atoms, spin-polarised): 45 s (72 k-points) and 50 s (294 k-points, light settings) on 4 vCPUs (AMD EPYC).", "r²SCAN relaxation, 5 runs (spin-polarised): from 8 s (8 atoms, 384 k-points, 5 steps) to 2.5 min (32 atoms, 200 k-points, 7 steps) on 16 vCPUs (AMD EPYC), summing to 4.3 min.", "r²SCAN single point, 10 runs: from 6 s (8 atoms, 294 k-points, light settings) to 21 s (16 atoms, 196 k-points, spin-polarised, light settings) on 4 vCPUs (AMD EPYC), summing to 1.9 min.", "r²SCAN single point, 6 runs (spin-polarised): from 11 s (16 atoms, 192 k-points, light settings) to 54 s (32 atoms, 200 k-points) on 16 vCPUs (AMD EPYC), summing to 2.5 min.", "r²SCAN single point with band energies (32 atoms, 200 k-points, bands at 122 k-points, spin-polarised): 2.3 min on 16 vCPUs (AMD EPYC).", "Together these used 2.7 vCPU-hours."]}}